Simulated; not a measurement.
{"formula": "Hf3CP2", "space_group": "P-3m1", "property": "optical response and colour of a metal", "method": {"name": "r²SCAN", "program": "dft", "known_error": "In our tests on 21 metals, its reflectance near 633 nm missed the measured one by 4 percentage points in the median, but by 19 to 28 in copper, TiN and AuAl₂, and in an earlier test by 38 in VN."}, "notes": ["The spectrum is that of independent particles, without local fields or spin–orbit coupling. The free electrons' damping isn't calculated, but taken as 0.1 eV. The transitions between bands are smeared by 0.1 eV, and their lifetimes, which would smooth peaks and dips, are left out.", "A reflectance is a flat surface's at normal incidence, and the colour is that of its mirror reflection in daylight. They and ε are means over polarisations. The film is free-standing and has that mean ε, and the sunlight is AM1.5G. The sphere is far smaller than the wavelength, and a value for a range is a mean over photon energy. The dip is the lowest clear local minimum from 390 to 750 nm, and its place is only rough.", "The lowest plasmon is taken as the first energy at which ε₁ rises through zero with an ε₂ under 2, or under 5 if that zero is sharp. The strongest peak of energy loss can lie far higher. Over 8 eV ε₁ often grazes zero, so the plasmon can be many eV wide, and another zero could have counted. Its energy hasn't been tested against measurement."], "structure": {"cell": {"a": 3.52, "c": 8.938}, "sites": [["Hf", "1a", 0, 0, 0], ["Hf", "2d", "1/3", "2/3", 0.3638], ["C", "1b", 0, 0, 0.5], ["P", "2d", "1/3", "2/3", 0.8235]], "relaxed_in": "r²SCAN", "starting_structure": "a calculated one from the Alexandria database"}, "values": {"unscreened_plasma_energy_of_free_electrons_eV": 5.11, "least_unscreened_plasma_energy_over_polarisations_eV": 4.83, "polarisation_of_plasmon_and_onset": "none, as they are those of the mean ε", "lowest_plasmon_eV": 19.93, "interband_onset_eV": null, "reflectance_percent": {"450 nm": 37, "550 nm": 34, "633 nm": 36, "650 nm": 37}, "permittivity_at_633_nm": {"ε1": 1.3, "ε2": 8.1}, "dip_in_reflectance": {"wavelength_nm": 540, "reflectance_percent": 34}, "interband_ε2": {"0.5 eV": 64, "0.75 eV": 36, "1 eV": 23, "1.25 eV": 14, "1.5 eV": 9.1, "2 eV": 7.8, "3 eV": 12, "5 eV": 9.8}, "colour_CIELAB": {"L*": 65, "a*": 3, "b*": -3, "C*": 4}, "sunlight_absorbed_by_an_opaque_piece_percent": 45, "daylight_through_a_10_nm_film_percent": 45, "width_of_hyperbolic_range_eV": 0.0, "absorption_of_a_small_sphere_in_water_um2_per_um3": {"400 to 700 nm": 16, "700 to 1350 nm": 9.6}, "mean_interband_ε2_from_800_to_2500_nm": 27}, "ground_state": {"method": "r²SCAN", "program": "dft", "energy_above_hull_meV_per_atom": 100, "magnetic_order": "none"}, "notes_on_the_results": {"notes": ["The free electrons' plasma energy is 5.11 eV (5.2 across c and 4.8 along c). The mean ε₁ first rises through zero at 1.86 eV, but with an ε₂ of 8.1 that is too damped to count as a plasmon. The lowest zero that is sharp, or has little loss, is the plasmon at 19.93 eV.", "Up to 8 eV, the mean ε₂ of the transitions between bands has a local peak of 13 at 3.3 eV. It is already over 1 at 0.3 eV, the lowest energy that is looked at, so no onset is given. A clear window, in which it stays under 1 just above the plasmon, is looked for only where the plasmon lies under 5 eV.", "At 633 nm, depending on the polarisation, it reflects 37% across c and 34% along c, a contrast of 4 points by the unrounded values.", "Between 0.5 and 5 eV, a small sphere of it in water absorbs with its most prominent peak at 1.76 eV, where its cross-section for each volume is 22 μm² per μm³ and ε is −2.6 + 8.1i for the polarisation that absorbs most. By 5 eV that cross-section has risen further, to 45. The sphere's plasmon needs ε₁ near −3.5 and a small ε₂.", "From 1.78 eV to 1.90 eV, ε₁ is negative for one polarisation and positive for another, and that is the widest of several such stretches. But to count as hyperbolic it has to be larger in size than ε₂ in both, and no such range is 0.05 eV wide. Within that stretch it comes nearest at 1.84 eV, where ε is −1.0 + 8.1i across c and 0.99 + 8.2i along c."]}, "run_times": {"this_property": ["r²SCAN single point with independent-particle optics (6 atoms, 576 k-points, 93 bands, k·p interpolation between the k-points): 43 s on 4 vCPUs (AMD EPYC)."]}}